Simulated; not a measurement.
{"formula": "Cu2CdSnS4", "space_group": "I-42m", "property": "core-level shift in X-ray photoemission", "of": {"line": "S 2p", "reference": "2H-TaS₂, in space group 194"}, "method": {"name": "r²SCAN without spin–orbit coupling, with a core electron taken out of one atom in a supercell of 64 atoms, and the valence electrons relaxed (ΔSCF). Our own script subtracts the reference crystal's result", "program": "VASP 6.6.1, with our DFT code and pydefect 0.10.1 for a charged supercell's images", "known_error": "In our tests on 31 lines of mostly covalent crystals with a gap and no oxygen or halogen, it missed the measured shifts by 0.3 eV on average, usually too high, and by about 0.9 in diamond, AlN and ZnS, while in ionic oxides most shifts were about 1 eV too high."}, "notes": ["The hole leaves the supercell charged. The screening part includes a correction of +0.19 eV for its periodic images, with the electrons' permittivity of 9.4 to 10.9 that our DFT code gives in r²SCAN.", "Counted from the valence band's top, as the known error's measurements of such crystals are too, a shift tells as much of that top as of the atom's charge. Counted from the Fermi level, as most spectra are, the line would lie higher by up to that top's real distance from the conduction band. The top is r²SCAN's, whose error differs between kinds of state, so a small shift between two crystals with unlike tops may be the functional's.", "A positive shift is a higher binding energy than the reference's. The initial-state part is from the level's depth in the ground state, and the screening part is positive where the hole is screened less well than in the reference. Satellites, vibrations and surfaces are left out.", "The level's depth is from the crystal's own cell, and the screening part from two runs of the supercell with the same settings, with the hole and without. There the hole's atom is a species of its own, and the others may have softer PAW files.", "The reference was calculated at its measured structure.", "The remaining notes are on the crystal's structure and ground state.", "r²SCAN puts Cu's and Ag's filled d levels too high, so such a compound's gap is typically 0.6 to 1.1 eV too narrow, and can close."], "structure": {"cell": {"a": 5.582, "c": 10.882}, "sites": [["Cu", "4d", 0, 0.5, 0.25], ["Cd", "2a", 0, 0, 0], ["Sn", "2b", 0, 0, 0.5], ["S", "8i", 0.2416, 0.2416, 0.3603]], "relaxed_in": "r²SCAN", "starting_structure": "a calculated one from the Materials Project"}, "values": {"binding_energy_from_the_valence_band_top_eV": 162.03, "binding_energy_shift_eV": 1.22, "initial_state_part_eV": 0.91, "screening_part_eV": 0.31, "counted_from": "the valence band's top", "reference_counted_from": "the Fermi level"}, "ground_state": {"method": "r²SCAN", "program": "our DFT code", "energy_above_hull_meV_per_atom": 6, "magnetic_order": "none"}, "run_times": {"this_property": ["Our DFT code, r²SCAN DFPT permittivity and Born charges with their ground state (8 atoms, 200 k-points, 10×10×10 k-mesh for the density and further k-points of its own for the field's response): 50 s on 16 vCPUs (AMD EPYC).", "pydefect, image-charge correction: 2 s on 4 vCPUs (AMD EPYC).", "Its runs, timed or not, include those on its reference."]}}